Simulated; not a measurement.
{"formula": "Ca2CoWO6", "space_group": "P2_1/c", "property": "band gap and magnetic moments under pressure", "method": {"name": "r²SCAN+U (U = 2.3 eV on Co and 3 eV on W), from cells of slightly less and more volume with the shape and atoms relaxed, at 0 K", "program": "dft", "known_error": "In our tests of r²SCAN on nine mostly stiff crystals without moments, the gap's dE/d ln V was on average 1.0 eV from the measured one and its dE/dP 7 meV per GPa, though a soft crystal's error per GPa can be many times that, and those tests say nothing of a magnet's slopes."}, "notes": ["The slopes leave out spin–orbit coupling, which can change them.", "The remaining notes are on the crystal's structure and ground state.", "In our tests on oxides, the gap in r²SCAN with a U missed measured ones by 0.5 eV on average, and was about as often too wide as too narrow.", "r²SCAN+U can choose the wrong magnetic order, or give one to a crystal that really has none."], "structure": {"cell": {"a": 5.405, "b": 5.59, "c": 9.392, "beta": 124.8}, "sites": [["Ca", "4e", 0.2336, 0.0555, 0.7474], ["Co", "2a", 0, 0, 0], ["W", "2d", 0.5, 0, 0.5], ["O", "4e", 0.1677, 0.1923, 0.4549], ["O", "4e", 0.2596, 0.7172, 0.4469], ["O", "4e", 0.3555, 0.0317, 0.2608]], "relaxed_in": "r²SCAN+U (U = 2.3 eV on Co and 3 eV on W)", "starting_structure": "a measured one from the Crystallography Open Database"}, "values": {"gap_slope_with_pressure_meV_per_GPa": -20.7, "gap_slope_with_log_volume_eV": 3.22, "least_direct_gap_slope_with_log_volume_eV": 2.75, "log_moment_slope_with_log_volume": 0.02, "hydrostatic_bulk_modulus_GPa": 156}, "ground_state": {"method": "r²SCAN+U", "program": "dft", "energy_above_hull_meV_per_atom": 0, "band_gap_eV": 2.86, "band_gap_with_spin_orbit_eV": 2.78, "magnetic_order": "antiferromagnetic"}, "notes_on_the_results": {"notes": ["With 2% less and more volume (steps of 0.02 in ln V), and the shape and atoms relaxed, in the same magnetic order, the pressure changes by +3.26 and −2.97 GPa, which is a bulk modulus of 156 GPa. Each 1% of volume changes a by 0.35%, b by 0.31% and c by 0.37%, and the angles too.", "The r²SCAN+U gap changes by −66 meV when squeezed and by +63 meV when stretched, so dE/d ln V is 3.22 eV and dE/dP is −20.7 meV per GPa.", "The least direct gap changes by −56 meV when squeezed and by +54 meV when stretched, so its dE/d ln V is 2.75 eV and its dE/dP is −17.7 meV per GPa.", "The integral of the spin density's size, which is 0.30 μB per atom, changes by −0.05% when squeezed and by +0.04% when stretched, so d ln m/d ln V is 0.02."]}, "run_times": {"this_property": ["r²SCAN+U relaxation in a fixed cell, 9 runs (40 atoms, 96 k-points, spin-polarised): from 2.2 min (2 steps) to 6.8 min (5 steps) on 16 vCPUs, summing to 41 min.", "r²SCAN+U single point with band energies, 3 runs (40 atoms, 96 k-points, spin-polarised): from 71 s (bands at 34 k-points) to 2.9 min (bands at 71 k-points) on 16 vCPUs (AMD EPYC), summing to 6.4 min.", "Together these used 13 vCPU-hours."]}}